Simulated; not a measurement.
{"formula": "LaIr6Sn4", "space_group": "P-6m2", "property": "relaxed structure and formation energy", "method": {"name": "r²SCAN", "program": "our DFT code", "known_error": "On alloys and other crystals with few anions or none in our tests, it missed measured formation enthalpies by 0.05 eV per atom and volumes by 1.5% on average. Its competing phases and elements may have used any of our builds. Put on one zero, their energies agreed within 0.13 meV per atom in nine of ten, but about one magnetic run in fifty ended in another state."}, "notes": ["A learned potential took the relaxation's first steps, and DFT finished it. No distortion of lower symmetry was looked for, except any that an order of spins or orbitals brings, so the crystal may be unstable against one.", "The values with spin–orbit coupling rest on a further run, with no atom moved. All the others leave it out. In our tests on six compounds, our DFT code and VASP differed by 0.01 eV per atom on average in the coupling's effect on the formation energy.", "The hull is built from a list of measured and predicted phases of these elements, in the same method. Most of those were relaxed by a learned potential and then loosely by DFT, which in a few left the potential's cell as it was.", "In our tests the cohesive energies of 22 transition metals missed by 0.4 eV per atom on average, and a compound carries its elements' errors in proportion.", "The states at the Fermi level are averaged over about 0.1 eV.", "A label such as Ir1 counts that element's sites, in the structure's order.", "The formation energy is relative to double hcp La, fcc Ir and grey Sn.", "Our list of phases has no other structure of this formula, so none was compared.", "r²SCAN puts grey tin, the reference for Sn, about 0.1 eV per atom too far below white tin, the metal (against the real difference in Mehl et al., arXiv:2010.07168). So a metal's formation energy can be about 0.1 eV too high for each Sn atom, as our fit to measured intermetallics also finds, with a wide scatter. That changes its energy above the hull only where elemental Sn is a competing phase."], "values": {"formation_energy_eV_per_atom": -0.277, "energy_above_hull_meV_per_atom": 124, "cohesive_energy_eV_per_atom": 5.71, "band_gap_eV": 0.0, "states_at_fermi_level_per_eV_per_atom": 0.38, "unenhanced_sommerfeld_coefficient_mJ_per_K2_per_mol_of_atoms": 0.9, "density_g_per_cm3": 14.3, "volume_Å3_per_atom": 18.66, "magnetic_order": "none", "formation_energy_with_spin_orbit_eV_per_atom": -0.249, "band_gap_with_spin_orbit_eV": 0.0, "states_at_fermi_level_with_spin_orbit_per_eV_per_atom": 0.41, "dimensions_of_bonding": 3, "is_polar": false, "nearest_neighbours_Å": {"Ir–Sn": 2.61, "La–Sn": 3.29}, "neighbours": {"La": "6 Sn at 3.29 Å and 12 Ir (6 at 3.37 and 6 at 3.81 Å)", "Ir1": "5 Sn (1 at 2.64 and 4 at 2.72 Å), 6 Ir (2 at 2.99 and 4 at 3.11 Å) and 2 La at 3.81 Å", "Ir2": "4 Sn (2 at 2.61 and 2 at 2.68 Å), 6 Ir (2 at 2.95 and 4 at 3.11 Å) and 2 La at 3.37 Å", "Sn1": "9 Ir (3 at 2.64 and 6 at 2.68 Å) [tricapped trigonal prism]", "Sn2": "6 Ir (2 at 2.61 and 4 at 2.72 Å), 2 Sn at 3.13 Å and 2 La at 3.29 Å"}, "lowest_mixture_of_other_formulas": [{"formula": "LaIr2Sn2", "space_group": "P4/nmm", "share_of_atoms": 0.455, "formation_energy_eV_per_atom": -0.68, "structure_is_by_analogy": true}, {"formula": "IrSn", "space_group": "P6_3/mmc", "share_of_atoms": 0.364, "formation_energy_eV_per_atom": -0.253, "structure_is_from": "the Materials Project"}, {"formula": "Ir", "share_of_atoms": 0.182}], "energy_above_that_mixture_meV_per_atom": 124}, "structure": {"cell": {"a": 7.562, "c": 4.145}, "sites": [["La", "1a", 0, 0, 0], ["Ir", "3j", 0.5351, 0.4649, 0], ["Ir", "3k", 0.2033, 0.7967, 0.5], ["Sn", "1c", "1/3", "2/3", 0], ["Sn", "3k", 0.8046, 0.1954, 0.5]], "relaxed_in": "r²SCAN", "before_relaxation": {"source": "a guess, made by putting other elements into a known structure and scaling its cell", "space_group": "P-6m2", "cell": {"a": 7.567, "c": 4.155}, "sites": [["La", "1a", 0, 0, 0], ["Ir", "3j", 0.5328, 0.4672, 0], ["Ir", "3k", 0.1998, 0.8002, 0.5], ["Sn", "1c", "1/3", "2/3", 0], ["Sn", "3k", 0.8005, 0.1995, 0.5]]}}, "notes_on_the_results": {"notes": ["No lower state came from starting with parallel spins."]}, "run_times": {"relaxation_and_ground_state": ["The learned potential PET-MAD, first guess at the structure, which DFT may not use (11 atoms): 10 s on 4 vCPUs (Intel Xeon).", "Our DFT code, r²SCAN single point, 5 runs (11 atoms): from 12 s (225 k-points, light settings) to 42 s (225 k-points, spin-polarised, light settings) on 4 vCPUs (Intel Xeon), summing to 2.1 min.", "Our DFT code, r²SCAN relaxation (11 atoms, 225 k-points, 6 steps): 16 s on 16 vCPUs (Intel Xeon).", "Our DFT code, r²SCAN single point with band energies (11 atoms, 270 k-points, bands at 120 k-points): 11 s on 16 vCPUs (AMD EPYC).", "Our DFT code, r²SCAN single point with density of states (11 atoms, 112 k-points, 896-point k-mesh for the density of states): 44 s on 4 vCPUs (Intel Xeon).", "Our DFT code, r²SCAN+SOC single point with density of states (11 atoms, 112 k-points, 896-point k-mesh for the density of states): 43 s on 16 vCPUs (Intel Xeon).", "Together these used 31 vCPU-minutes."]}}